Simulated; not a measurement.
{"formula": "Ca2Nb2O7", "space_group": "Fd-3m", "property": "thermal expansion", "method": {"name": "harmonic phonons by finite displacements in r²SCAN", "program": "Our DFT code for the forces and phonopy 4.13 for the interpolation, with our own scripts for the force constants and sums", "known_error": "In our tests of r²SCAN, 11 of 136 crystals with a measured structure had an imaginary mode, and in 7 crystals whose lowest mode was at 20i to 73i cm⁻¹, VASP's lay within 9 cm⁻¹ of it."}, "notes": ["The remaining notes are on the crystal's structure and ground state.", "A real form can lie above another if it is made at high pressure or temperature. DFT can also misrank two forms, as r²SCAN puts rutile above anatase, and hcp Co above bcc.", "The gap in r²SCAN is typically 20 to 30% too narrow, by our tests."], "caution": "Some of these results are doubtful; see the notes after them.", "values": {"mean_linear_expansion_at_300_K_1e-6_per_K": null}, "structure": {"origin_choice": 2, "cell": {"a": 10.435}, "sites": [["Ca", "16c", 0, 0, 0], ["Nb", "16d", 0.5, 0.5, 0.5], ["O", "8a", 0.125, 0.125, 0.125], ["O", "48f", 0.4325, 0.125, 0.125]], "relaxed_in": "r²SCAN", "starting_structure": "a calculated one from the Materials Project"}, "ground_state": {"method": "r²SCAN", "program": "our DFT code", "energy_above_hull_meV_per_atom": 40, "magnetic_order": "none"}, "notes_on_the_results": {"notes": ["No expansion was calculated, since the quasi-harmonic approximation needs every phonon to be real.", "There are imaginary modes at 3 of the 3 wavevectors that were calculated. The lowest calculated mode is 75i cm⁻¹ at Γ. It has 58% of its kinetic energy on Nb and 36% on O. So the crystal would distort at 0 K, unless zero-point motion prevents it. Heat can make such a structure stable, which harmonic phonons can't show.", "The remaining notes are on the crystal's structure and ground state.", "The crystal lies 40 meV per atom above another structure of this formula, in space group Pna2_1."]}, "run_times": {"this_property": ["Our DFT code, r²SCAN single point (22 atoms, 128 k-points): 13 s on 4 vCPUs (AMD EPYC).", "Our DFT code, r²SCAN single point, 19 runs: from 17 s (22 atoms, 128 k-points) to 53 s (44 atoms, 64 k-points) on 16 vCPUs (AMD EPYC), summing to 11 min.", "Our DFT code, r²SCAN DFPT permittivity and Born charges with their ground state (22 atoms, 4×4×4 k-mesh, further k-points of its own for the field's response): 13 s on 16 vCPUs (AMD EPYC).", "phonopy, phonon spectrum and thermal properties from given force constants (22 atoms): 4 s on 4 vCPUs (AMD EPYC).", "phonopy, phonon density of states from given force constants (22 atoms): 2 s on 4 vCPUs (AMD EPYC).", "Together these used 3.1 vCPU-hours."]}}